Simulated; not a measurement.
{"series": "Quadrupole couplings: oxygen vacancies in amorphous Ga–Zn oxide (Ga:Zn = 1:1)", "what_changes": "the site", "about": "These values are gathered from the members' own records, and the series may have further members that aren't given here. A pair of members is compared in the methods that have both. The methods disagree on it if two put it in opposite orders, each by more than any stated margin, and it's otherwise too close to tell if one is within that margin. Signs are counted likewise. A percentage is null where the mean size is within the margin. Agreement between methods doesn't show that they're right.", "quantities": [{"quantity": "the size of ⁷¹Ga's C_Q at a metal with a share of the trapped electrons at charge 0, in MHz", "methods_and_checks": ["Plane-wave PAW DFT in VASP 6.6.1, with the potentials In_d, Ga_d_GW, Zn, O and H, at 450 eV, in a periodic amorphous cell of about 72 metal atoms, made self-consistent at the one k-point (¼, ¼, ¼). Each run begins with a rough one in PBEsol, which in a charged cell gives a BRMIX warning, as it starts from neutral atoms. Every run is a single point at a structure that r²SCAN relaxed in our DFT code, in a cell that a learned potential had quenched. A defect's structure is a minimum from a search about one site. It needn't be the lowest there, nor its charge the stable one. The cell has one defect for about 100 O, and a uniform background cancels any charge. Its O are matched to the perfect film's by the least movement, which also names any vacant site, and a distance from the defect is from the nearest of that site and its H. r²SCAN and LAK are meta-GGAs, and HSE06 is a screened hybrid. A quadrupole coupling, as NMR sees it, is C_Q = eQV_zz/h, where V_zz is the largest principal value in size of the electric field gradient at the nucleus, with the atoms at rest and no spin. η is that tensor's asymmetry, from 0 to 1, and near 1 the sign of C_Q means little. Q is 2.85783 for ²H, −25.58 for ¹⁷O, 772 for ¹¹⁵In, 107 for ⁷¹Ga and 122 for ⁶⁷Zn, in mb (Pyykkö, Mol. Phys. 116, 1328, 2018), the last good to 8%. The cores are frozen, so their polarisation is left out. The atoms described are any H, any hydroxyl's O, the nearest metal to any H on metal and, where electrons are trapped, the nearby metal or pair of metals whose spheres gain most s electrons in r²SCAN. Beside an H, those must also match the metals that hold the electrons in our DFT code. If that leaves no O or no metal, the most changed one is added, which is that within 4 Å whose 1s level the defect moves most, up or down. In, Ga and Zn count as bonded to O within 2.65, 2.35 and 2.5 Å, and to H within 2.45, 2.2 and 2.25, and H to O within 1.3. Against PySCF's r²SCAN with all electrons in 11 small molecules, the gradients at In, Ga and Zn were on average 10 to 12% too small with the usual potentials, and 2 to 4% with semicore ones, which free the next s and p shells. With either they were about 4% too small at O, and 3% too large at H. In four cells of amorphous InGaZnO₄, semicore potentials raised In's by 10%, Ga's by 9% and Zn's by 4%. No value here is corrected for that. In five defects' cells with the usual potentials, a cutoff of 600 eV or four k-points moved an element's in r²SCAN by under 1% on average. No larger cell was tried, and no second code has repeated a film. Against seven measured couplings of Zn, Ga and O in crystalline oxides and hydroxides, r²SCAN's median miss was 20%, which misses our bar of 15%, LAK's 20% and HSE06's 18%. r²SCAN's were 20 to 26% too small at three Ga, 43% at the one Zn, and up to 17% too large at three O. With semicore potentials, which we tried afterwards, its median miss was 18%. We found none at In or H, or in a film."], "members": [{"r²SCAN": 17.5, "LAK": 17.9, "HSE06": 18.5}, {"member": "cell 1, site 118, Ga 19 (3 O)", "r²SCAN": 23.4, "LAK": 24.5, "HSE06": 24.6}, {"member": "cell 1, site 138, Ga 23 (3 O)", "r²SCAN": 11.6, "LAK": 11.3, "HSE06": 12.3}, {"member": "cell 1, site 151, Ga 15 (3 O)", "r²SCAN": 16.2}, {"member": "cell 1, site 151, Ga 29 (3 O)", "r²SCAN": 19.7, "LAK": 20.1, "HSE06": 20.4}, {"member": "cell 2, site 102, Ga 19 (3 O)", "r²SCAN": 18.4, "LAK": 19.6, "HSE06": 19.2}, {"member": "cell 2, site 102, Ga 23 (3 O)", "r²SCAN": 28.0, "LAK": 29.5, "HSE06": 29.4}, {"r²SCAN": 22.8, "LAK": 23.7, "HSE06": 24.0}, {"member": "cell 2, site 155, Ga 28 (3 O)", "r²SCAN": 37.7, "HSE06": 39.3}, {"member": "cell 2, site 98, Ga 6 (3 O)", "r²SCAN": 21.5, "LAK": 22.9, "HSE06": 22.8}, {"member": "cell 3, site 78, Ga 19 (3 O)", "r²SCAN": 28.2, "LAK": 29.0, "HSE06": 29.5}, {"member": "cell 3, site 80, Ga 24 (3 O)", "LAK": 17.6, "HSE06": 17.9}, {"member": "cell 3, site 80, Ga 8 (3 O)", "r²SCAN": 20.7, "LAK": 22.0, "HSE06": 21.9}, {"member": "cell 3, site 89, Ga 14 (3 O)", "LAK": 24.6, "HSE06": 24.7}, {"member": "cell 4, site 106, Ga 24 (3 O)", "r²SCAN": 14.0, "LAK": 14.6, "HSE06": 14.3}, {"member": "cell 4, site 148, Ga 10 (3 O)", "r²SCAN": 23.7, "LAK": 24.5, "HSE06": 24.7}, {"member": "cell 4, site 148, Ga 21 (3 O)", "r²SCAN": 18.3, "LAK": 19.3, "HSE06": 19.3}, {"member": "cell 4, site 72, Ga 13 (3 O)", "r²SCAN": 12.6, "LAK": 13.9, "HSE06": 13.4}, {"member": "cell 4, site 72, Ga 19 (3 O)", "r²SCAN": 11.7, "LAK": 11.7, "HSE06": 12.4}, {"member": "cell 4, site 82, Ga 20 (3 O)", "r²SCAN": 29.7, "LAK": 30.8, "HSE06": 31.2}, {"member": "cell 5, site 101, Ga 26 (3 O)", "note": "Its form leaves a lasting rearrangement of the film.", "r²SCAN": 21.3, "HSE06": 22.2}, {"member": "cell 5, site 148, Ga 31 (3 O)", "note": "Its form leaves a lasting rearrangement of the film.", "LAK": 33.8, "HSE06": 34.4}, {"member": "cell 5, site 148, Ga 4 (3 O)", "note": "Its form leaves a lasting rearrangement of the film.", "r²SCAN": 19.9, "LAK": 20.6, "HSE06": 20.8}, {"member": "cell 5, site 79, Ga 15 (3 O)", "r²SCAN": 13.7, "LAK": 14.9, "HSE06": 14.5}, {"member": "cell 5, site 79, Ga 32 (3 O)", "r²SCAN": 16.4, "LAK": 17.6, "HSE06": 17.0}, {"member": "cell 5, site 85, Ga 28 (2 O)", "r²SCAN": 54.1, "LAK": 55.2, "HSE06": 55.8}, {"member": "cell 5, site 85, Ga 9 (3 O)", "LAK": 18.3, "HSE06": 18.1}, {"member": "cell 6, site 107, Ga 17 (3 O)", "r²SCAN": 16.8, "LAK": 18.3, "HSE06": 18.4}, {"member": "cell 6, site 87, Ga 5 (3 O)", "r²SCAN": 21.4, "LAK": 22.6, "HSE06": 22.6}, {"member": "cell 6, site 89, Ga 13 (3 O)", "r²SCAN": 30.4, "LAK": 31.6, "HSE06": 31.7}, {"member": "cell 7, site 116, Ga 8 (3 O)", "r²SCAN": 26.0, "LAK": 26.9, "HSE06": 27.1}, {"member": "cell 7, site 116, Ga 9 (3 O)", "r²SCAN": 14.4, "LAK": 15.5, "HSE06": 15.4}, {"member": "cell 7, site 82, Ga 2 (3 O)", "r²SCAN": 37.6, "LAK": 38.2, "HSE06": 38.9}, {"member": "cell 7, site 87, Ga 22 (3 O)", "r²SCAN": 22.6, "LAK": 23.5, "HSE06": 23.5}, {"member": "cell 8, site 138, Ga 24 (3 O)", "r²SCAN": 31.9, "HSE06": 32.9}, {"member": "cell 8, site 152, Ga 28 (3 O)", "HSE06": 34.6}, {"note": "Its form leaves a lasting rearrangement of the film.", "r²SCAN": 13.3, "LAK": 13.8, "HSE06": 13.7}, {"note": "Its form leaves a lasting rearrangement of the film.", "r²SCAN": 22.5, "LAK": 24.1, "HSE06": 23.7}]}, {"quantity": "the size of ¹⁷O's C_Q at the most changed O within 4 Å at charge 0, in MHz", "methods_and_checks": ["Plane-wave PAW DFT in VASP 6.6.1, with the potentials In_d, Ga_d_GW, Zn, O and H, at 450 eV, in a periodic amorphous cell of about 72 metal atoms, made self-consistent at the one k-point (¼, ¼, ¼). Each run begins with a rough one in PBEsol, which in a charged cell gives a BRMIX warning, as it starts from neutral atoms. Every run is a single point at a structure that r²SCAN relaxed in our DFT code, in a cell that a learned potential had quenched. A defect's structure is a minimum from a search about one site. It needn't be the lowest there, nor its charge the stable one. The cell has one defect for about 100 O, and a uniform background cancels any charge. Its O are matched to the perfect film's by the least movement, which also names any vacant site, and a distance from the defect is from the nearest of that site and its H. r²SCAN and LAK are meta-GGAs, and HSE06 is a screened hybrid. A quadrupole coupling, as NMR sees it, is C_Q = eQV_zz/h, where V_zz is the largest principal value in size of the electric field gradient at the nucleus, with the atoms at rest and no spin. η is that tensor's asymmetry, from 0 to 1, and near 1 the sign of C_Q means little. Q is 2.85783 for ²H, −25.58 for ¹⁷O, 772 for ¹¹⁵In, 107 for ⁷¹Ga and 122 for ⁶⁷Zn, in mb (Pyykkö, Mol. Phys. 116, 1328, 2018), the last good to 8%. The cores are frozen, so their polarisation is left out. The atoms described are any H, any hydroxyl's O, the nearest metal to any H on metal and, where electrons are trapped, the nearby metal or pair of metals whose spheres gain most s electrons in r²SCAN. Beside an H, those must also match the metals that hold the electrons in our DFT code. If that leaves no O or no metal, the most changed one is added, which is that within 4 Å whose 1s level the defect moves most, up or down. In, Ga and Zn count as bonded to O within 2.65, 2.35 and 2.5 Å, and to H within 2.45, 2.2 and 2.25, and H to O within 1.3. Against PySCF's r²SCAN with all electrons in 11 small molecules, the gradients at In, Ga and Zn were on average 10 to 12% too small with the usual potentials, and 2 to 4% with semicore ones, which free the next s and p shells. With either they were about 4% too small at O, and 3% too large at H. In four cells of amorphous InGaZnO₄, semicore potentials raised In's by 10%, Ga's by 9% and Zn's by 4%. No value here is corrected for that. In five defects' cells with the usual potentials, a cutoff of 600 eV or four k-points moved an element's in r²SCAN by under 1% on average. No larger cell was tried, and no second code has repeated a film. Against seven measured couplings of Zn, Ga and O in crystalline oxides and hydroxides, r²SCAN's median miss was 20%, which misses our bar of 15%, LAK's 20% and HSE06's 18%. r²SCAN's were 20 to 26% too small at three Ga, 43% at the one Zn, and up to 17% too large at three O. With semicore potentials, which we tried afterwards, its median miss was 18%. We found none at In or H, or in a film."], "members": [{"r²SCAN": 2.66, "LAK": 2.51, "HSE06": 2.78}, {"member": "cell 1, site 118, O 146 (Ga3)", "r²SCAN": 5.07, "LAK": 4.68, "HSE06": 5.31}, {"r²SCAN": 6.36, "LAK": 5.97, "HSE06": 6.54}, {"member": "cell 1, site 151, O 106 (Zn3)", "r²SCAN": 3.99, "LAK": 3.56, "HSE06": 4.22}, {"member": "cell 2, site 102, O 139 (Ga3)", "r²SCAN": 5.93, "LAK": 5.67, "HSE06": 6.09}, {"r²SCAN": 3.39, "LAK": 3.18, "HSE06": 3.53}, {"member": "cell 2, site 155, O 139 (Ga2Zn)", "r²SCAN": 3.94, "LAK": 3.8, "HSE06": 4.08}, {"r²SCAN": 3.74, "LAK": 3.42, "HSE06": 3.95}, {"r²SCAN": 4.68, "LAK": 4.48, "HSE06": 4.78}, {"member": "cell 3, site 78, O 94 (GaZn2)", "r²SCAN": 5.52, "LAK": 5.03, "HSE06": 5.74}, {"member": "cell 3, site 80, O 157 (GaZn3)", "r²SCAN": 2.32, "LAK": 2.21, "HSE06": 2.32}, {"member": "cell 3, site 89, O 154 (Ga3)", "r²SCAN": 5.58, "LAK": 5.18, "HSE06": 5.78}, {"member": "cell 4, site 106, O 103 (Ga2Zn2)", "r²SCAN": 2.55, "HSE06": 2.68}, {"member": "cell 4, site 148, O 91 (Ga2Zn)", "r²SCAN": 5.32, "LAK": 5.0, "HSE06": 5.49}, {"member": "cell 4, site 72, O 130 (Ga2Zn)", "r²SCAN": 3.97, "LAK": 3.74, "HSE06": 4.11}, {"member": "cell 4, site 82, O 148 (Ga2Zn)", "r²SCAN": 5.12, "LAK": 4.8, "HSE06": 5.29}, {"member": "cell 5, site 101, O 93 (GaZn3)", "note": "Its form leaves a lasting rearrangement of the film.", "r²SCAN": 3.05, "LAK": 2.88, "HSE06": 3.14}, {"member": "cell 5, site 148, O 133 (GaZn3)", "note": "Its form leaves a lasting rearrangement of the film.", "r²SCAN": 2.43, "LAK": 2.27, "HSE06": 2.53}, {"member": "cell 5, site 79, O 93 (Ga2Zn2)", "r²SCAN": 1.51, "LAK": 1.44, "HSE06": 1.57}, {"member": "cell 5, site 85, O 138 (Ga2Zn)", "r²SCAN": 4.06, "LAK": 3.91, "HSE06": 4.18}, {"member": "cell 6, site 107, O 84 (Ga2Zn)", "r²SCAN": 6.0, "LAK": 5.66, "HSE06": 6.13}, {"member": "cell 6, site 135, O 91 (GaZn3)", "r²SCAN": 1.99, "LAK": 1.92, "HSE06": 2.05}, {"member": "cell 6, site 87, O 125 (GaZn2)", "r²SCAN": 5.49, "LAK": 5.18, "HSE06": 5.61}, {"member": "cell 6, site 89, O 92 (Ga2Zn)", "r²SCAN": 5.73, "LAK": 5.39, "HSE06": 5.9}, {"member": "cell 7, site 116, O 76 (GaZn2)", "r²SCAN": 5.35, "LAK": 5.09, "HSE06": 5.52}, {"member": "cell 7, site 150, O 147 (GaZn2)", "r²SCAN": 5.32, "LAK": 5.1}, {"member": "cell 7, site 82, O 131 (Ga2Zn)", "r²SCAN": 5.33, "LAK": 4.93, "HSE06": 5.52}, {"member": "cell 7, site 87, O 100 (Ga3)", "r²SCAN": 5.56, "LAK": 5.2, "HSE06": 5.78}, {"member": "cell 8, site 138, O 157 (GaZn3)", "r²SCAN": 4.75, "LAK": 4.61, "HSE06": 4.88}, {"member": "cell 8, site 152, O 103 (Ga2Zn2)", "r²SCAN": 1.46, "LAK": 1.55, "HSE06": 1.39}, {"note": "Its form leaves a lasting rearrangement of the film.", "r²SCAN": 4.95, "LAK": 4.57}]}, {"quantity": "the size of ¹⁷O's C_Q at the most changed O within 4 Å at charge +2, in MHz", "methods_and_checks": ["Plane-wave PAW DFT in VASP 6.6.1, with the potentials In_d, Ga_d_GW, Zn, O and H, at 450 eV, in a periodic amorphous cell of about 72 metal atoms, made self-consistent at the one k-point (¼, ¼, ¼). Each run begins with a rough one in PBEsol, which in a charged cell gives a BRMIX warning, as it starts from neutral atoms. Every run is a single point at a structure that r²SCAN relaxed in our DFT code, in a cell that a learned potential had quenched. A defect's structure is a minimum from a search about one site. It needn't be the lowest there, nor its charge the stable one. The cell has one defect for about 100 O, and a uniform background cancels any charge. Its O are matched to the perfect film's by the least movement, which also names any vacant site, and a distance from the defect is from the nearest of that site and its H. r²SCAN and LAK are meta-GGAs, and HSE06 is a screened hybrid. A quadrupole coupling, as NMR sees it, is C_Q = eQV_zz/h, where V_zz is the largest principal value in size of the electric field gradient at the nucleus, with the atoms at rest and no spin. η is that tensor's asymmetry, from 0 to 1, and near 1 the sign of C_Q means little. Q is 2.85783 for ²H, −25.58 for ¹⁷O, 772 for ¹¹⁵In, 107 for ⁷¹Ga and 122 for ⁶⁷Zn, in mb (Pyykkö, Mol. Phys. 116, 1328, 2018), the last good to 8%. The cores are frozen, so their polarisation is left out. The atoms described are any H, any hydroxyl's O, the nearest metal to any H on metal and, where electrons are trapped, the nearby metal or pair of metals whose spheres gain most s electrons in r²SCAN. Beside an H, those must also match the metals that hold the electrons in our DFT code. If that leaves no O or no metal, the most changed one is added, which is that within 4 Å whose 1s level the defect moves most, up or down. In, Ga and Zn count as bonded to O within 2.65, 2.35 and 2.5 Å, and to H within 2.45, 2.2 and 2.25, and H to O within 1.3. Against PySCF's r²SCAN with all electrons in 11 small molecules, the gradients at In, Ga and Zn were on average 10 to 12% too small with the usual potentials, and 2 to 4% with semicore ones, which free the next s and p shells. With either they were about 4% too small at O, and 3% too large at H. In four cells of amorphous InGaZnO₄, semicore potentials raised In's by 10%, Ga's by 9% and Zn's by 4%. No value here is corrected for that. In five defects' cells with the usual potentials, a cutoff of 600 eV or four k-points moved an element's in r²SCAN by under 1% on average. No larger cell was tried, and no second code has repeated a film. Against seven measured couplings of Zn, Ga and O in crystalline oxides and hydroxides, r²SCAN's median miss was 20%, which misses our bar of 15%, LAK's 20% and HSE06's 18%. r²SCAN's were 20 to 26% too small at three Ga, 43% at the one Zn, and up to 17% too large at three O. With semicore potentials, which we tried afterwards, its median miss was 18%. We found none at In or H, or in a film."], "members": [{"note": "Its form leaves a lasting rearrangement of the film.", "r²SCAN": 5.69, "LAK": 5.32, "HSE06": 5.87}, {"member": "cell 1, site 118, O 114 (Ga2Zn)", "r²SCAN": 6.28, "LAK": 5.92, "HSE06": 6.43}, {"r²SCAN": 6.68, "LAK": 6.29, "HSE06": 6.87}, {"member": "cell 1, site 151, O 107 (Ga3)", "note": "Its form leaves a lasting rearrangement of the film.", "r²SCAN": 6.2, "LAK": 5.81, "HSE06": 6.41}, {"member": "cell 2, site 102, O 130 (Ga3Zn)", "note": "Its form leaves a lasting rearrangement of the film.", "r²SCAN": 3.12, "LAK": 2.99, "HSE06": 3.23}, {"member": "cell 2, site 155, O 114 (Ga2Zn2)", "r²SCAN": 1.78, "LAK": 1.71, "HSE06": 1.81}, {"member": "cell 2, site 98, O 85 (GaZn2)", "note": "Its form leaves a lasting rearrangement of the film.", "r²SCAN": 2.81, "LAK": 2.73, "HSE06": 2.92}, {"r²SCAN": 5.99, "LAK": 5.65, "HSE06": 6.15}, {"member": "cell 3, site 78, O 93 (Ga2Zn)", "r²SCAN": 4.14, "LAK": 3.79, "HSE06": 4.34}, {"member": "cell 3, site 80, O 102 (GaZn2)", "r²SCAN": 5.26, "LAK": 4.92, "HSE06": 5.42}, {"member": "cell 3, site 89, O 153 (Zn4)", "r²SCAN": 2.39, "LAK": 2.23, "HSE06": 2.48}, {"member": "cell 4, site 106, O 97 (Ga3Zn)", "note": "Its form leaves a lasting rearrangement of the film. Its form lies over another that a wider search found at its site.", "r²SCAN": 3.12, "LAK": 3.01, "HSE06": 3.2}, {"member": "cell 4, site 106, from a later search, O 93 (Ga2Zn2)", "note": "Its form leaves a lasting rearrangement of the film.", "r²SCAN": 4.94, "LAK": 4.77, "HSE06": 5.04}, {"member": "cell 4, site 148, O 88 (Ga2Zn)", "note": "Its form leaves a lasting rearrangement of the film.", "r²SCAN": 6.01, "LAK": 5.59, "HSE06": 6.2}, {"member": "cell 4, site 72, O 92 (Ga2Zn)", "note": "Its form leaves a lasting rearrangement of the film.", "LAK": 5.16, "HSE06": 5.82}, {"note": "Its form leaves a lasting rearrangement of the film.", "r²SCAN": 3.67, "LAK": 3.48, "HSE06": 3.9}, {"member": "cell 5, site 101, O 93 (GaZn3)", "note": "Its form leaves a lasting rearrangement of the film.", "r²SCAN": 2.85, "LAK": 2.66, "HSE06": 2.94}, {"member": "cell 5, site 148, O 139 (Ga3Zn)", "note": "Its form leaves a lasting rearrangement of the film.", "r²SCAN": 2.08, "LAK": 1.99, "HSE06": 2.16}, {"member": "cell 5, site 79, O 83 (GaZn2)", "note": "Its form leaves a lasting rearrangement of the film. Its form lies over another that a wider search found at its site.", "r²SCAN": 4.8, "LAK": 4.41, "HSE06": 5.02}, {"member": "cell 5, site 79, from a later search, O 76 (GaZn2)", "note": "Its form leaves a lasting rearrangement of the film.", "LAK": 4.88, "HSE06": 5.4}, {"member": "cell 5, site 85, O 143 (Ga3)", "note": "Its form leaves a lasting rearrangement of the film.", "r²SCAN": 4.85, "LAK": 4.53, "HSE06": 5.05}, {"member": "cell 6, site 107, O 138 (Ga3Zn)", "note": "Its form lies over another that a wider search found at its site.", "r²SCAN": 3.21, "LAK": 3.06, "HSE06": 3.32}, {"member": "cell 6, site 135, O 116 (Ga2Zn)", "r²SCAN": 6.38, "LAK": 6.1, "HSE06": 6.48}, {"member": "cell 6, site 87, O 86 (Zn4)", "r²SCAN": 2.2, "LAK": 2.17, "HSE06": 2.21}, {"member": "cell 6, site 89, O 147 (Ga2Zn)", "note": "Its form leaves a lasting rearrangement of the film. Its form lies over another that a wider search found at its site.", "r²SCAN": 4.48, "LAK": 4.1, "HSE06": 4.65}, {"member": "cell 6, site 89, from a later search, O 129 (Ga3Zn)", "r²SCAN": 2.77, "LAK": 2.69, "HSE06": 2.8}, {"member": "cell 7, site 116, O 97 (Ga3)", "r²SCAN": 6.0, "LAK": 5.64, "HSE06": 6.2}, {"member": "cell 7, site 150, O 147 (GaZn3)", "r²SCAN": 1.31, "LAK": 1.11, "HSE06": 1.43}, {"member": "cell 7, site 82, O 150 (Ga2Zn)", "note": "Its form lies over another that a wider search found at its site.", "r²SCAN": 4.92, "LAK": 4.63, "HSE06": 5.11}, {"member": "cell 7, site 87, O 139 (GaZn2)", "note": "Its form leaves a lasting rearrangement of the film. Its form lies over another that a wider search found at its site.", "r²SCAN": 5.02, "LAK": 4.64, "HSE06": 5.2}, {"member": "cell 7, site 87, from a later search, O 104 (Ga3)", "note": "Its form leaves a lasting rearrangement of the film. Its form lies over another that a wider search found at its site.", "r²SCAN": 5.7, "LAK": 5.35, "HSE06": 5.87}, {"member": "cell 8, site 138, O 120 (GaZn2)", "r²SCAN": 5.31, "LAK": 5.02, "HSE06": 5.48}, {"member": "cell 8, site 152, O 143 (GaZn2)", "r²SCAN": 4.82, "LAK": 4.4, "HSE06": 5.03}, {"note": "Its form leaves a lasting rearrangement of the film."}, {"note": "Its form leaves a lasting rearrangement of the film. Its form lies over another that a wider search found at its site."}]}, {"quantity": "the size of ⁶⁷Zn's C_Q at the most changed metal within 4 Å at charge +2, in MHz", "methods_and_checks": ["Plane-wave PAW DFT in VASP 6.6.1, with the potentials In_d, Ga_d_GW, Zn, O and H, at 450 eV, in a periodic amorphous cell of about 72 metal atoms, made self-consistent at the one k-point (¼, ¼, ¼). Each run begins with a rough one in PBEsol, which in a charged cell gives a BRMIX warning, as it starts from neutral atoms. Every run is a single point at a structure that r²SCAN relaxed in our DFT code, in a cell that a learned potential had quenched. A defect's structure is a minimum from a search about one site. It needn't be the lowest there, nor its charge the stable one. The cell has one defect for about 100 O, and a uniform background cancels any charge. Its O are matched to the perfect film's by the least movement, which also names any vacant site, and a distance from the defect is from the nearest of that site and its H. r²SCAN and LAK are meta-GGAs, and HSE06 is a screened hybrid. A quadrupole coupling, as NMR sees it, is C_Q = eQV_zz/h, where V_zz is the largest principal value in size of the electric field gradient at the nucleus, with the atoms at rest and no spin. η is that tensor's asymmetry, from 0 to 1, and near 1 the sign of C_Q means little. Q is 2.85783 for ²H, −25.58 for ¹⁷O, 772 for ¹¹⁵In, 107 for ⁷¹Ga and 122 for ⁶⁷Zn, in mb (Pyykkö, Mol. Phys. 116, 1328, 2018), the last good to 8%. The cores are frozen, so their polarisation is left out. The atoms described are any H, any hydroxyl's O, the nearest metal to any H on metal and, where electrons are trapped, the nearby metal or pair of metals whose spheres gain most s electrons in r²SCAN. Beside an H, those must also match the metals that hold the electrons in our DFT code. If that leaves no O or no metal, the most changed one is added, which is that within 4 Å whose 1s level the defect moves most, up or down. In, Ga and Zn count as bonded to O within 2.65, 2.35 and 2.5 Å, and to H within 2.45, 2.2 and 2.25, and H to O within 1.3. Against PySCF's r²SCAN with all electrons in 11 small molecules, the gradients at In, Ga and Zn were on average 10 to 12% too small with the usual potentials, and 2 to 4% with semicore ones, which free the next s and p shells. With either they were about 4% too small at O, and 3% too large at H. In four cells of amorphous InGaZnO₄, semicore potentials raised In's by 10%, Ga's by 9% and Zn's by 4%. No value here is corrected for that. In five defects' cells with the usual potentials, a cutoff of 600 eV or four k-points moved an element's in r²SCAN by under 1% on average. No larger cell was tried, and no second code has repeated a film. Against seven measured couplings of Zn, Ga and O in crystalline oxides and hydroxides, r²SCAN's median miss was 20%, which misses our bar of 15%, LAK's 20% and HSE06's 18%. r²SCAN's were 20 to 26% too small at three Ga, 43% at the one Zn, and up to 17% too large at three O. With semicore potentials, which we tried afterwards, its median miss was 18%. We found none at In or H, or in a film."], "members": [{"note": "Its form leaves a lasting rearrangement of the film.", "r²SCAN": 55.3, "LAK": 56.2, "HSE06": 56.2}, {"member": "cell 1, site 118, Zn 49 (4 O)", "r²SCAN": 28.2, "LAK": 28.9, "HSE06": 28.9}, {"member": "cell 1, site 138, Zn 63 (3 O)", "r²SCAN": 49.2, "LAK": 49.7, "HSE06": 49.7}, {"member": "cell 1, site 151, Zn 56 (3 O)", "note": "Its form leaves a lasting rearrangement of the film.", "r²SCAN": 55.6, "LAK": 56.4, "HSE06": 56.4}, {"member": "cell 2, site 102, Zn 36 (4 O)", "note": "Its form leaves a lasting rearrangement of the film.", "r²SCAN": 28.3, "LAK": 28.7, "HSE06": 28.4}, {"member": "cell 2, site 155, Zn 68 (4 O)", "r²SCAN": 15.6, "LAK": 15.8, "HSE06": 16.2}, {"member": "cell 4, site 106, Zn 50 (4 O)", "note": "Its form leaves a lasting rearrangement of the film. Its form lies over another that a wider search found at its site.", "r²SCAN": 34.4, "LAK": 35.1, "HSE06": 34.9}, {"member": "cell 4, site 106, from a later search, Zn 58 (4 O)", "note": "Its form leaves a lasting rearrangement of the film.", "r²SCAN": 16.3, "LAK": 16.6}, {"member": "cell 4, site 148, Zn 56 (4 O)", "note": "Its form leaves a lasting rearrangement of the film.", "r²SCAN": 24.0, "LAK": 24.4, "HSE06": 24.7}, {"member": "cell 4, site 82, Zn 43 (4 O)", "note": "Its form leaves a lasting rearrangement of the film.", "r²SCAN": 34.6, "LAK": 35.1, "HSE06": 35.2}, {"member": "cell 5, site 101, Zn 71 (4 O)", "note": "Its form leaves a lasting rearrangement of the film.", "r²SCAN": 17.0, "LAK": 17.2, "HSE06": 17.8}, {"member": "cell 5, site 79, Zn 57 (4 O)", "note": "Its form leaves a lasting rearrangement of the film. Its form lies over another that a wider search found at its site.", "r²SCAN": 9.3, "LAK": 9.5, "HSE06": 9.7}, {"member": "cell 5, site 79, from a later search, Zn 61 (4 O)", "note": "Its form leaves a lasting rearrangement of the film.", "r²SCAN": 22.4, "LAK": 23.0}, {"member": "cell 5, site 85, Zn 58 (4 O)", "note": "Its form leaves a lasting rearrangement of the film.", "r²SCAN": 16.4, "LAK": 16.6, "HSE06": 17.0}, {"member": "cell 6, site 107, Zn 53 (3 O)", "note": "Its form lies over another that a wider search found at its site.", "r²SCAN": 47.5, "LAK": 48.1, "HSE06": 48.4}, {"member": "cell 6, site 135, Zn 46 (3 O)", "r²SCAN": 48.6, "LAK": 48.9, "HSE06": 49.6}, {"member": "cell 6, site 87, Zn 51 (4 O)", "r²SCAN": 38.8, "LAK": 39.5, "HSE06": 39.1}, {"member": "cell 6, site 89, Zn 45 (3 O)", "note": "Its form leaves a lasting rearrangement of the film. Its form lies over another that a wider search found at its site.", "r²SCAN": 51.7, "LAK": 52.1, "HSE06": 52.6}, {"member": "cell 6, site 89, from a later search, Zn 67 (4 O)", "r²SCAN": 30.0, "LAK": 30.7}, {"member": "cell 7, site 116, Zn 60 (4 O)", "r²SCAN": 38.4, "LAK": 39.3, "HSE06": 39.1}, {"member": "cell 7, site 150, Zn 55 (4 O)", "r²SCAN": 45.8, "LAK": 46.4, "HSE06": 46.3}, {"member": "cell 7, site 82, Zn 71 (4 O)", "note": "Its form lies over another that a wider search found at its site.", "r²SCAN": 28.9, "LAK": 29.5, "HSE06": 29.7}, {"member": "cell 7, site 87, Zn 44 (4 O)", "note": "Its form leaves a lasting rearrangement of the film. Its form lies over another that a wider search found at its site.", "r²SCAN": 30.0, "LAK": 30.5, "HSE06": 30.5}, {"member": "cell 8, site 138, Zn 54 (3 O)", "r²SCAN": 55.2, "LAK": 55.9, "HSE06": 56.0}, {"member": "cell 8, site 152, Zn 64 (4 O)", "r²SCAN": 23.8, "LAK": 24.2, "HSE06": 24.2}, {"note": "Its form leaves a lasting rearrangement of the film."}, {"member": "cell 8, site 98, Zn 70 (4 O)", "note": "Its form leaves a lasting rearrangement of the film. Its form lies over another that a wider search found at its site."}]}, {"quantity": "the size of ⁶⁷Zn's C_Q at a metal with a share of the trapped electrons at charge 0, in MHz", "methods_and_checks": ["Plane-wave PAW DFT in VASP 6.6.1, with the potentials In_d, Ga_d_GW, Zn, O and H, at 450 eV, in a periodic amorphous cell of about 72 metal atoms, made self-consistent at the one k-point (¼, ¼, ¼). Each run begins with a rough one in PBEsol, which in a charged cell gives a BRMIX warning, as it starts from neutral atoms. Every run is a single point at a structure that r²SCAN relaxed in our DFT code, in a cell that a learned potential had quenched. A defect's structure is a minimum from a search about one site. It needn't be the lowest there, nor its charge the stable one. The cell has one defect for about 100 O, and a uniform background cancels any charge. Its O are matched to the perfect film's by the least movement, which also names any vacant site, and a distance from the defect is from the nearest of that site and its H. r²SCAN and LAK are meta-GGAs, and HSE06 is a screened hybrid. A quadrupole coupling, as NMR sees it, is C_Q = eQV_zz/h, where V_zz is the largest principal value in size of the electric field gradient at the nucleus, with the atoms at rest and no spin. η is that tensor's asymmetry, from 0 to 1, and near 1 the sign of C_Q means little. Q is 2.85783 for ²H, −25.58 for ¹⁷O, 772 for ¹¹⁵In, 107 for ⁷¹Ga and 122 for ⁶⁷Zn, in mb (Pyykkö, Mol. Phys. 116, 1328, 2018), the last good to 8%. The cores are frozen, so their polarisation is left out. The atoms described are any H, any hydroxyl's O, the nearest metal to any H on metal and, where electrons are trapped, the nearby metal or pair of metals whose spheres gain most s electrons in r²SCAN. Beside an H, those must also match the metals that hold the electrons in our DFT code. If that leaves no O or no metal, the most changed one is added, which is that within 4 Å whose 1s level the defect moves most, up or down. In, Ga and Zn count as bonded to O within 2.65, 2.35 and 2.5 Å, and to H within 2.45, 2.2 and 2.25, and H to O within 1.3. Against PySCF's r²SCAN with all electrons in 11 small molecules, the gradients at In, Ga and Zn were on average 10 to 12% too small with the usual potentials, and 2 to 4% with semicore ones, which free the next s and p shells. With either they were about 4% too small at O, and 3% too large at H. In four cells of amorphous InGaZnO₄, semicore potentials raised In's by 10%, Ga's by 9% and Zn's by 4%. No value here is corrected for that. In five defects' cells with the usual potentials, a cutoff of 600 eV or four k-points moved an element's in r²SCAN by under 1% on average. No larger cell was tried, and no second code has repeated a film. Against seven measured couplings of Zn, Ga and O in crystalline oxides and hydroxides, r²SCAN's median miss was 20%, which misses our bar of 15%, LAK's 20% and HSE06's 18%. r²SCAN's were 20 to 26% too small at three Ga, 43% at the one Zn, and up to 17% too large at three O. With semicore potentials, which we tried afterwards, its median miss was 18%. We found none at In or H, or in a film."], "members": [{"r²SCAN": 15.4, "LAK": 16.1, "HSE06": 16.3}, {"member": "cell 1, site 118, Zn 49 (3 O)", "r²SCAN": 19.9, "LAK": 20.5, "HSE06": 20.5}, {"member": "cell 1, site 138, Zn 63 (3 O)", "r²SCAN": 19.8, "LAK": 20.8}, {"r²SCAN": 18.8, "LAK": 19.6, "HSE06": 20.3}, {"member": "cell 2, site 155, Zn 70 (3 O)", "r²SCAN": 18.3, "LAK": 19.0, "HSE06": 19.1}, {"r²SCAN": 15.2, "LAK": 14.8, "HSE06": 15.0}, {"r²SCAN": 35.7, "LAK": 36.7, "HSE06": 37.0}, {"member": "cell 4, site 106, Zn 36 (3 O)", "r²SCAN": 27.2, "LAK": 27.7, "HSE06": 28.9}, {"member": "cell 4, site 82, Zn 43 (3 O)", "r²SCAN": 20.2, "LAK": 20.7}, {"member": "cell 5, site 101, Zn 70 (2 O)", "note": "Its form leaves a lasting rearrangement of the film.", "r²SCAN": 53.4, "LAK": 53.3, "HSE06": 56.1}, {"member": "cell 6, site 107, Zn 53 (3 O)", "r²SCAN": 33.4, "HSE06": 35.0}, {"member": "cell 6, site 135, Zn 46 (3 O)", "LAK": 24.0, "HSE06": 24.1}, {"member": "cell 6, site 89, Zn 45 (3 O)", "r²SCAN": 29.2, "LAK": 29.9, "HSE06": 29.7}, {"member": "cell 7, site 150, Zn 55 (2 O)", "r²SCAN": 42.3, "LAK": 42.8, "HSE06": 43.5}, {"member": "cell 7, site 150, Zn 68 (2 O)", "r²SCAN": 41.3, "LAK": 41.8, "HSE06": 42.5}, {"member": "cell 7, site 82, Zn 47 (3 O)", "r²SCAN": 20.3, "LAK": 21.0, "HSE06": 21.3}, {"member": "cell 7, site 87, Zn 44 (3 O)", "r²SCAN": 23.7, "LAK": 24.5, "HSE06": 25.7}, {"member": "cell 8, site 138, Zn 71 (3 O)", "r²SCAN": 15.4, "LAK": 16.3, "HSE06": 16.5}, {"member": "cell 8, site 152, Zn 66 (3 O)", "r²SCAN": 24.8, "LAK": 25.5, "HSE06": 25.8}, {"member": "cell 8, site 98, Zn 40 (3 O)"}, {"member": "cell 8, site 98, Zn 41 (2 O)"}]}, {"quantity": "the size of ⁷¹Ga's C_Q at the most changed metal within 4 Å at charge +2, in MHz", "methods_and_checks": ["Plane-wave PAW DFT in VASP 6.6.1, with the potentials In_d, Ga_d_GW, Zn, O and H, at 450 eV, in a periodic amorphous cell of about 72 metal atoms, made self-consistent at the one k-point (¼, ¼, ¼). Each run begins with a rough one in PBEsol, which in a charged cell gives a BRMIX warning, as it starts from neutral atoms. Every run is a single point at a structure that r²SCAN relaxed in our DFT code, in a cell that a learned potential had quenched. A defect's structure is a minimum from a search about one site. It needn't be the lowest there, nor its charge the stable one. The cell has one defect for about 100 O, and a uniform background cancels any charge. Its O are matched to the perfect film's by the least movement, which also names any vacant site, and a distance from the defect is from the nearest of that site and its H. r²SCAN and LAK are meta-GGAs, and HSE06 is a screened hybrid. A quadrupole coupling, as NMR sees it, is C_Q = eQV_zz/h, where V_zz is the largest principal value in size of the electric field gradient at the nucleus, with the atoms at rest and no spin. η is that tensor's asymmetry, from 0 to 1, and near 1 the sign of C_Q means little. Q is 2.85783 for ²H, −25.58 for ¹⁷O, 772 for ¹¹⁵In, 107 for ⁷¹Ga and 122 for ⁶⁷Zn, in mb (Pyykkö, Mol. Phys. 116, 1328, 2018), the last good to 8%. The cores are frozen, so their polarisation is left out. The atoms described are any H, any hydroxyl's O, the nearest metal to any H on metal and, where electrons are trapped, the nearby metal or pair of metals whose spheres gain most s electrons in r²SCAN. Beside an H, those must also match the metals that hold the electrons in our DFT code. If that leaves no O or no metal, the most changed one is added, which is that within 4 Å whose 1s level the defect moves most, up or down. In, Ga and Zn count as bonded to O within 2.65, 2.35 and 2.5 Å, and to H within 2.45, 2.2 and 2.25, and H to O within 1.3. Against PySCF's r²SCAN with all electrons in 11 small molecules, the gradients at In, Ga and Zn were on average 10 to 12% too small with the usual potentials, and 2 to 4% with semicore ones, which free the next s and p shells. With either they were about 4% too small at O, and 3% too large at H. In four cells of amorphous InGaZnO₄, semicore potentials raised In's by 10%, Ga's by 9% and Zn's by 4%. No value here is corrected for that. In five defects' cells with the usual potentials, a cutoff of 600 eV or four k-points moved an element's in r²SCAN by under 1% on average. No larger cell was tried, and no second code has repeated a film. Against seven measured couplings of Zn, Ga and O in crystalline oxides and hydroxides, r²SCAN's median miss was 20%, which misses our bar of 15%, LAK's 20% and HSE06's 18%. r²SCAN's were 20 to 26% too small at three Ga, 43% at the one Zn, and up to 17% too large at three O. With semicore potentials, which we tried afterwards, its median miss was 18%. We found none at In or H, or in a film."], "members": [{"member": "cell 2, site 98, Ga 6 (3 O)", "note": "Its form leaves a lasting rearrangement of the film.", "r²SCAN": 59.2, "LAK": 59.5, "HSE06": 61.8}, {"r²SCAN": 20.8, "LAK": 21.0, "HSE06": 21.7}, {"member": "cell 3, site 78, Ga 31 (4 O)", "r²SCAN": 20.1, "LAK": 20.0, "HSE06": 20.7}, {"member": "cell 3, site 80, Ga 24 (3 O)", "r²SCAN": 61.0, "LAK": 60.9, "HSE06": 63.7}, {"member": "cell 3, site 89, Ga 1 (4 O)", "r²SCAN": 57.4, "LAK": 57.5, "HSE06": 59.3}, {"member": "cell 4, site 72, Ga 25 (4 O)", "note": "Its form leaves a lasting rearrangement of the film.", "r²SCAN": 25.2, "LAK": 25.3, "HSE06": 26.2}, {"member": "cell 5, site 148, Ga 31 (4 O)", "note": "Its form leaves a lasting rearrangement of the film.", "r²SCAN": 31.1, "LAK": 31.1, "HSE06": 32.4}, {"member": "cell 7, site 87, from a later search, Ga 4 (4 O)", "note": "Its form leaves a lasting rearrangement of the film. Its form lies over another that a wider search found at its site.", "r²SCAN": 17.3, "LAK": 17.2, "HSE06": 18.0}]}]}